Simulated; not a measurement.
{"formula": "K3PaPu3Se8", "space_group": "R-3m", "property": "effective masses", "method": {"name": "r²SCAN+rVV10 without spin–orbit coupling or phonons, as the bare bands' conductivity masses, averaged over each edge's carriers at 300 K", "program": "The DFT code and BoltzTraP2 26.3.1"}, "notes": ["A carrier's mass is the harmonic mean over directions.", "The distance to the next band is the least at one k-point, among the states within 0.1 eV of the edge.", "A density-of-states mass is that of one band with both spins which would hold as many carriers.", "The moments are held in their order, which a real crystal may have lost at 300 K. Another order, even of nearly the same energy, can halve or double a heavy mass.", "Values are capped at 50 mₑ. A heavier mass is only rough, and the interpolation's noise can make it far too light.", "In reality an actinide's 5f bands are much changed by spin–orbit coupling and by correlation, which are left out, so the figures for any edge that is made of them are only a rough guide.", "Coordinates of k are in the reciprocal axes of the conventional cell.", "The remaining notes are on the crystal's structure and ground state.", "Few compounds of Pa have been made, so a missing competing phase is likelier than usual.", "A partly filled 5f shell has several states in r²SCAN, and a calculation can end in one that is up to 0.1 eV per atom above the lowest, with another gap and another ranking of the magnetic orders.", "The ground state's moments on protactinium and plutonium are the spins alone, without the orbital moments that spin–orbit coupling brings. The real moments on protactinium and plutonium, and their order, may be quite different, or they may vanish.", "r²SCAN puts the filled 5f levels of protactinium and plutonium too high and the empty ones too low, so the real gap may be much wider than r²SCAN's.", "r²SCAN+rVV10 can choose the wrong magnetic order, or give one to a crystal that really has none."], "caution": "Some of these results are doubtful; see the notes after them.", "values": {"electron_mass_mₑ": 43, "electron_masses_by_direction_mₑ": {"in the ab plane": 30, "along c": "over 50"}, "electron_density_of_states_mass_mₑ": 18, "effective_density_of_conduction_states_at_300_K_per_cm3": 1.9e+21, "conduction_bottom_at": "zone-boundary point k = (0.5, 0, 0.5)", "distance_to_the_next_conduction_band_of_its_spin_eV": 0.01, "distance_to_the_conduction_bottom_of_the_other_spin_eV": 1.0, "hole_mass_mₑ": "over 50", "hole_masses_by_direction_mₑ": {"in the ab plane": 42, "along c": "over 50"}, "hole_density_of_states_mass_mₑ": 7.9, "effective_density_of_valence_states_at_300_K_per_cm3": 5.6e+20, "valence_top_at": "Γ", "distance_to_the_next_valence_band_of_its_spin_eV": 0.61, "distance_to_the_valence_top_of_the_other_spin_eV": 1.9}, "structure": {"cell": {"a": 8.524, "c": 22.771}, "sites": [["K", "9d", 0.5, 0, 0.5], ["Pa", "3a", 0, 0, 0], ["Pu", "9e", 0.5, 0, 0], ["Se", "6c", 0, 0, 0.2639], ["Se", "18h", 0.1627, 0.8373, 0.0685]], "relaxed_in": "r²SCAN+rVV10", "starting_structure": "a calculated one from the Alexandria database"}, "ground_state": {"method": "r²SCAN+rVV10", "program": "dft", "energy_above_hull_meV_per_atom": 11, "magnetic_order": "ferromagnetic", "kind_of_order_is_decided_in_this_method": false}, "notes_on_the_results": {"notes": ["Electrons, whose edge lies at the zone-boundary point k = (0.5, 0, 0.5): 30.0 mₑ in the ab plane and over 450 along c, with a harmonic mean of 43.5. Their density-of-states mass, that of one band with both spins which would hold as many carriers as all their valleys do, is 18.1 mₑ. At the edge's own wavevector, the next band of its spin lies 0.02 eV higher. Among the states within 0.1 eV of the edge, that vertical distance falls to about 0.01 eV. The other spin's edge lies about 1.00 eV higher.", "Holes, whose edge lies at Γ: 42.4 mₑ in the ab plane and 140 along c, with a harmonic mean of 55. Their density-of-states mass, that of one band with both spins which would hold as many carriers as all their valleys do, is 7.92 mₑ. At the edge's own wavevector, the next band of its spin lies 0.62 eV lower. Among the states within 0.1 eV of the edge, that vertical distance falls to about 0.61 eV. The other spin's edge lies about 1.90 eV lower.", "HSE06 puts the conduction bottom at Γ, so the electrons' masses may differ from these.", "The gap of these bands, 0.23 eV, is well under HSE06's, 1.87, so their edges may be other states than the real ones, or have other shapes.", "A check of the slopes at some points suggests that the interpolation makes the electrons about 8% too heavy.", "The remaining notes are on the crystal's structure and ground state.", "The magnetic order is undecided, since the lowest states are too close to rank with confidence."], "on_the_method": {"known_error": "We have no test on magnets or on bands as narrow as its electrons' and holes', whose masses depend strongly on the functional, and whose real carriers often hop as small polarons."}}, "run_times": {"this_property": ["r²SCAN+rVV10 single point with band energies, 6 runs (15 atoms, 98 k-points, spin-polarised): from 77 s (bands at 1 k-point) to 11 min (bands at 320 k-points) on 16 vCPUs (Intel Xeon), summing to 30 min.", "BoltzTraP2, band interpolation and Boltzmann transport (15 atoms, 8 bands, 178 irreducible k-points): 3 s on 4 vCPUs (AMD EPYC).", "Together these used 7.9 vCPU-hours."]}}